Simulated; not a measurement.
{"formula": "Y6Se3S2", "space_group": "C2/m", "property": "optical response and colour of a metal", "method": {"name": "r²SCAN", "program": "dft", "known_error": "In our tests on 21 metals, its reflectance near 633 nm missed the measured one by 4 percentage points in the median, but by 19 to 28 in copper, TiN and AuAl₂, and in an earlier test by 38 in VN."}, "notes": ["The spectrum is that of independent particles, without local fields or spin–orbit coupling. The free electrons' damping isn't calculated, but taken as 0.1 eV. The transitions between bands are smeared by 0.1 eV, and their lifetimes, which would smooth peaks and dips, are left out.", "A reflectance is a flat surface's at normal incidence, and the colour is that of its mirror reflection in daylight. They and ε are means over polarisations. The film is free-standing and has that mean ε, and the sunlight is AM1.5G. The sphere is far smaller than the wavelength, and a value for a range is a mean over photon energy.", "The lowest plasmon is taken as the first energy at which ε₁ rises through zero with an ε₂ under 2, or under 5 if that zero is sharp. The strongest peak of energy loss can lie far higher. Over 8 eV ε₁ often grazes zero, so the plasmon can be many eV wide, and another zero could have counted. Its energy hasn't been tested against measurement."], "values": {"unscreened_plasma_energy_of_free_electrons_eV": 2.78, "least_unscreened_plasma_energy_over_polarisations_eV": 2.26, "polarisation_of_plasmon_and_onset": "in the direction in which the crystal conducts best", "lowest_plasmon_eV": 12.65, "interband_onset_eV": null, "reflectance_percent": {"450 nm": 37, "550 nm": 54, "633 nm": 63, "650 nm": 63}, "permittivity_at_633_nm": {"ε1": -7.6, "ε2": 9.1}, "interband_ε2": {"0.5 eV": 56, "0.75 eV": 38, "1 eV": 30, "1.25 eV": 27, "1.5 eV": 18, "2 eV": 8.4, "3 eV": 4.1, "5 eV": 3.7}, "plasmonic_quality_−ε1/ε2_at_633_nm": 0.83, "colour_CIELAB": {"L*": 79, "a*": 2, "b*": 19, "C*": 19}, "sunlight_absorbed_by_an_opaque_piece_percent": 42, "daylight_through_a_10_nm_film_percent": 51, "width_of_hyperbolic_range_eV": 0.0, "absorption_of_a_small_sphere_in_water_um2_per_um3": {"400 to 700 nm": 40, "700 to 1350 nm": 6.5}, "mean_interband_ε2_from_800_to_2500_nm": 32}, "structure": {"cell": {"a": 6.842, "b": 11.834, "c": 6.943, "beta": 109.18}, "sites": [["Y", "4i", 0.2391, 0, 0.7315], ["Y", "8j", 0.2446, 0.3312, 0.7294], ["Se", "2a", 0, 0, 0], ["Se", "4g", 0, 0.3327, 0], ["S", "4h", 0, 0.1661, 0.5]], "relaxed_in": "r²SCAN", "starting_structure": "a guess, made by putting other elements into another crystal's structure, and relaxing or resizing it with learned potentials"}, "ground_state": {"method": "r²SCAN", "program": "dft", "energy_above_hull_meV_per_atom": 7, "magnetic_order": "none"}, "notes_on_the_results": {"notes": ["The free electrons' plasma energy is 2.78 eV (3.2 perpendicular to the ab plane, 2.8 along a and 2.3 along b). The plasmon is given for light polarised in the direction in which the crystal conducts best. That polarisation's ε₁ first rises through zero at 2.88 eV, but with an ε₂ of 4.4 that is too damped to count as a plasmon. With such a loss a zero counts only if its width is under a fifth of its energy, and this one's width is 1.99 eV. The lowest zero that is sharp, or has little loss, is the plasmon at 12.65 eV.", "For light polarised in the direction in which the crystal conducts best, the ε₂ of the transitions between bands is already over 1 at 0.3 eV, the lowest energy that is looked at, so no onset is given. A clear window, in which it stays under 1 just above the plasmon, is looked for only where the plasmon lies under 5 eV.", "At 633 nm, depending on the polarisation, the reflectance runs from 58 to 66%, a contrast of 9 points by the unrounded values.", "Between 0.5 and 5 eV, a small sphere of it in water absorbs with its most prominent peak at 2.68 eV, where its cross-section for each volume is 54 μm² per μm³ and ε is −2.2 + 4.2i for the polarisation that absorbs most. The sphere's plasmon needs ε₁ near −3.5 and a small ε₂.", "From 2.88 eV to 3.37 eV, ε₁ is negative for one polarisation and positive for another, and that is the widest of several such stretches. But to count as hyperbolic it has to be larger in size than ε₂ in both, and no such range is 0.05 eV wide. Within that stretch it comes nearest at 3.20 eV, where ε is −0.33 + 3.2i at 3° from a and 0.44 + 4.1i nearly perpendicular to the ab plane."]}, "run_times": {"this_property": ["r²SCAN single point with independent-particle optics (11 atoms, 240 k-points, 168 bands, k·p interpolation between the k-points): 65 s on 16 vCPUs (AMD EPYC)."]}}